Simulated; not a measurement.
{"fragment": "SiHI3", "formula": "SiHI3", "face": "Mo(111)", "about": "Part of a network of reactions for the thermal atomic layer deposition of Mo on itself. The slab was cut from the crystal at rev-vdW-DF2's lattice (a = 3.149 Å), and is 9.7 Å thick, with its lowest 50% of atoms held. In rev-vdW-DF2 its surface energy is 8% above that of the lowest face that was tried, (110). In rev-vdW-DF2's tests of this slab with Cl, CO and an adatom, a finer k-mesh than the energies' moved an energy of adsorption by up to 0.03 eV (1.5%), a wider cell (where the site was the same) by 0.010 eV (0.6%), and more held layers by 0.06 eV (3.7%), where the percentages are of those energies' mean size.", "method": "Plane-wave PAW DFT. rev-vdW-DF2 made the structures and vibrations, from starts that learned potentials proposed, and r²SCAN+rVV10, optB88-vdW and RPBE are single points on those structures. optB88-vdW is close kin to rev-vdW-DF2, so their agreement shows little, and RPBE has no dispersion, so it binds large fragments too weakly. A star marks what is adsorbed. Each fragment is alone in its cell on a clean face, where a film that grows is crowded and rough. Energies are electronic, with no zero-point energy unless they say so. The slab is Mo84, with its lowest 42 atoms held, in a cell of 1.20 nm² by 27.5 Å, with a dipole correction. Its k-mesh is 2×2 shifted for structures and 3×3 shifted for energies, which are extrapolated from a Gaussian smearing of 0.2 eV. Each energy had a search for lower electronic states. rev-vdW-DF2's also tested for a magnet, and the other methods have spin only where it found one. Free molecules and solids were relaxed in rev-vdW-DF2 too, in cells and meshes of their own, and each method has one cutoff for them and the slab. Atoms count as bonded within 1.22 times the sum of their covalent radii plus 0.1 Å, and hollows of different stacking aren't told apart. Wavenumbers are with the slab held still, so by the reduced mass the stretch of a bond to one of its atoms is too low, by up to about half where that atom is much the lighter.", "search": "The learned potential PET-MAD relaxed 112 starts, which were made by bringing the free molecule down onto the face, so a form that lies behind a barrier isn't among them. Another learned potential relaxed 144 more starts. DFT relaxed 2 of the proposed structures.", "known_errors": ["Against 9 binding energies of H, O and small molecules on Ru, Rh and Ir, derived from measurements, the mean absolute error was 0.33 eV (29% of the mean size) in rev-vdW-DF2, 0.49 (43%) in r²SCAN+rVV10, 0.33 (29%) in optB88-vdW and 0.29 (25%) in RPBE. In rev-vdW-DF2, all of them were too strong. RPBE's error is mostly that of NH₃ and two alkanes, which it binds too weakly or not at all. In rev-vdW-DF2, 7 differences between them of over 0.2 eV (0.61 on average) were 25% off, and 100% had the right sign. So rev-vdW-DF2 missed our pass mark (0.2 eV and 25%, with differences under 50% off and 85% right in sign). Trends between faces are barely tested. No measured case had a halogen, a precursor or a large ligand, or was on Mo or a compound.", "A random 75 early fragments were searched again, about three times as hard and from another seed. In rev-vdW-DF2 that found a state over 0.1 eV lower (3% of a mean formation energy) in 6 of them, by at most 0.8 eV. The larger ones among them had had about 50 to 65 starts on PET-MAD, where later ones have 112."], "first_starts_that_became_something_else_on_PET-MAD": {"H* + 3 I* + Si*": 64, "SiH* + 3 I*": 46, "SiHI* + 2 I*": 1, "SiI* + H* + 2 I*": 1}, "outcome": "No minimum was found in which it stays whole. In rev-vdW-DF2 the lowest of its starts relaxed to H* + 3 I* + Si*.", "run_times": ["a search for a fragment's poses with the learned potential PET-MAD (89 atoms): 592 s on 16 vCPUs (Intel Xeon).", "relaxations with a learned potential, and not DFT (89 atoms): 17 s on one shared H100.", "rev-vdW-DF2 relaxation of a slab, 3 runs (84 to 89 atoms): 71 to 664 s each on 16 vCPUs (AMD EPYC, Intel Xeon).", "rev-vdW-DF2 single point on a slab, with a search for lower electronic states, 2 runs (84 atoms): 73 to 595 s each on 16 vCPUs (AMD EPYC, Intel Xeon).", "r²SCAN+rVV10 single point on a slab, with a search for lower electronic states (84 atoms): 220 s on 16 vCPUs (AMD EPYC).", "optB88-vdW single point on a slab, with a search for lower electronic states (84 atoms): 70 s on 16 vCPUs (AMD EPYC).", "RPBE single point on a slab, with a search for lower electronic states (84 atoms): 80 s on 16 vCPUs (AMD EPYC)."]}